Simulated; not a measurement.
{"formula": "Tl2BaCr2O8", "space_group": "R-3m", "property": "electric field gradients and quadrupole couplings", "method": {"name": "r²SCAN", "program": "dft", "known_error": "In our tests on 74 crystals, 83 quadrupole couplings of various elements lay typically 10% from the measured ones, and within 25% four times in five, though small ones can be far off."}, "notes": ["The gradients are for atoms at rest. Vzz is the tensor's principal value of largest size. A coupling is the size of eQVzz/h, for the isotope's tabulated quadrupole moment Q (Stone, IAEA, INDC(NDS)-0833, 2021). A site's number counts its element's sites in the structure's order.", "Spin–orbit coupling is left out, which can move the gradients at and beside Tl. In our tests it moved some heavy elements' by next to nothing, and Bi's in Bi₂Se₃ by over half.", "We haven't compared a gradient at Tl with measurement, so the known error doesn't cover it.", "The remaining notes are on the crystal's structure and ground state.", "In a chromate or an alkali metal's vanadate, the gap in r²SCAN can be too wide, as four were by 15 to 23% in our tests."], "values": {"sites": {"Tl": {"Vzz_1e21_V_per_m2": -1.59, "asymmetry": 0.0}, "Ba": {"Vzz_1e21_V_per_m2": -19.1, "asymmetry": 0.0, "isotope": "137Ba", "quadrupole_coupling_size_MHz": 109, "highest_NQR_line_MHz": 54.6}, "Cr": {"Vzz_1e21_V_per_m2": 0.49, "asymmetry": 0.0, "isotope": "53Cr", "quadrupole_coupling_size_MHz": 1.78, "highest_NQR_line_MHz": 0.891}, "O1": {"Vzz_1e21_V_per_m2": 2.88, "asymmetry": 0.0, "Vzz_axis": "along c (towards a neighbouring Cr)", "isotope": "17O", "quadrupole_coupling_size_MHz": 1.78, "highest_NQR_line_MHz": 0.535}, "O2": {"Vzz_1e21_V_per_m2": 2.93, "asymmetry": 0.49, "Vzz_axis": "towards a neighbouring Cr", "isotope": "17O", "quadrupole_coupling_size_MHz": 1.82, "highest_NQR_line_MHz": 0.522}}}, "structure": {"cell": {"a": 5.758, "c": 22.205}, "sites": [["Tl", "6c", 0, 0, 0.2007], ["Ba", "3a", 0, 0, 0], ["Cr", "6c", 0, 0, 0.403], ["O", "6c", 0, 0, 0.3293], ["O", "18h", 0.1556, 0.8444, 0.5724]], "relaxed_in": "r²SCAN", "starting_structure": "a calculated one from the Materials Cloud three-dimensional crystals database, as copied in the data set Massive Atomic Diversity"}, "ground_state": {"method": "r²SCAN", "program": "dft", "energy_above_hull_meV_per_atom": 0, "magnetic_order": "none"}, "notes_on_the_results": {"notes": ["By Löwdin's projections, O1's p orbital along the axis of Vzz holds 1.50 electrons, and the two across it 1.61 each on average; O2's p orbital along the axis of Vzz holds 1.50 electrons, and the two across it 1.61 each on average. These counts move charge from anions to cations, so they compare only between sites with like neighbours, and to about 0.03 electron. So small an imbalance says little about the gradient."]}, "run_times": {"this_property": ["r²SCAN single point with electric field gradients (13 atoms, 196 k-points): 15 s on 4 vCPUs (AMD EPYC).", "r²SCAN single point (13 atoms, 196 k-points): 23 s on 4 vCPUs (AMD EPYC).", "Together these used 2.5 vCPU-minutes."]}}